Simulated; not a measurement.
{"formula": "Ga2GeBr6Cl2", "space_group": "P-3", "property": "relaxed structure and formation energy", "method": {"name": "r²SCAN+rVV10", "program": "dft", "known_error": "On layered crystals in our tests, it missed measured formation enthalpies by 0.08 eV per atom and volumes by 1.9% on average. Its competing phases and elements may have used any of our builds. Put on one zero, their energies agreed within 0.13 meV per atom in nine of ten, but about one magnetic run in fifty ended in another state."}, "notes": ["The hull is built from a list of measured and predicted phases of these elements, in the same method. Most of those were relaxed by a learned potential and then loosely by DFT, which in a few left the potential's cell as it was.", "Our list of phases has no other structure of this formula, so none was compared.", "The gap of a halide in r²SCAN+rVV10 is typically 25 to 35% too narrow, by our tests."], "values": {"formation_energy_eV_per_atom": -0.9, "energy_above_hull_meV_per_atom": 38, "cohesive_energy_eV_per_atom": 2.87, "band_gap_eV": 3.04, "gap_is_direct": false, "least_direct_gap_eV": 3.09, "density_g_per_cm3": 3.56, "volume_Å3_per_atom": 32.33, "magnetic_order": "none", "dimensions_of_bonding": 2, "is_polar": false, "nearest_neighbours_Å": {"Ga–Cl": 2.12, "Ga–Br": 2.37, "Ge–Br": 2.81}, "neighbours": {"Ga": "1 Cl at 2.12 Å and 3 Br at 2.37 Å [GaClBr₃ tetrahedron]", "Ge": "6 Br at 2.81 Å [GeBr₆ octahedron]", "Br": "1 Ga at 2.37 Å and 1 Ge at 2.81 Å (Ga–Br–Ge 123°)", "Cl": "1 Ga at 2.12 Å"}, "lowest_mixture_of_other_formulas": [{"formula": "Ga2GeBr8", "space_group": "C2/c", "share_of_atoms": 0.75, "formation_energy_eV_per_atom": -0.83, "structure_is_from": "Alexandria"}, {"formula": "Ga2GeCl8", "space_group": "C2/c", "share_of_atoms": 0.25, "formation_energy_eV_per_atom": -1.261, "structure_is_by_analogy": true}], "energy_above_that_mixture_meV_per_atom": 38}, "structure": {"cell": {"a": 6.652, "c": 9.279}, "sites": [["Ga", "2d", "1/3", "2/3", 0.2659], ["Ge", "1a", 0, 0, 0], ["Br", "6g", -0.0069, 0.3388, 0.1773], ["Cl", "2d", "1/3", "2/3", 0.4949]], "relaxed_in": "r²SCAN+rVV10", "before_relaxation": {"source": "a calculated one from the Alexandria database", "space_group": "P-3", "cell": {"a": 6.855, "c": 9.881}, "sites": [["Ga", "2d", "1/3", "2/3", 0.2538], ["Ge", "1a", 0, 0, 0], ["Br", "6g", 0.0028, 0.3384, 0.1698], ["Cl", "2d", "1/3", "2/3", 0.4703]]}}, "notes_on_the_results": {"notes": ["DFT reaches this structure both by itself and after a learned potential has taken the relaxation's first steps. No distortion of lower symmetry was looked for, except any that an order of spins or orbitals brings, so the crystal may be unstable against one.", "Through its 3 Br and 1 Cl, Ga shares corners with 3 Ge. Through its 6 Br, Ge shares corners with 6 Ga.", "The strongest bonds, judged by their lengths, form layers, and the shortest contact between those is Br–Cl at 3.73 Å.", "The formation energy is relative to α-Ga, diamond Ge, solid Br₂ and Cl₂ molecules.", "No moments survive from a start with parallel spins.", "The band gap is indirect, from a point near k = (0.22, −0.19, 0.47) to A. At their nearest, the two edges' k-points lie 0.23 Å⁻¹ apart. The least direct gap lies at A. Here k is in the reciprocal axes of the conventional cell."]}, "run_times": {"relaxation_and_ground_state": ["The learned potential PET-MAD, first guess at the structure, which DFT may not use (11 atoms): 12 s on 4 vCPUs (AMD EPYC).", "r²SCAN+rVV10 single point, 2 runs (11 atoms, 24 k-points, spin-polarised): 17 to 21 s each on 4 vCPUs (Intel Xeon).", "r²SCAN+rVV10 relaxation, 3 runs (11 atoms): from 15 s (18 k-points, 4 steps) to 24 s (24 k-points, 7 steps) on 4 vCPUs (Intel Xeon), summing to 58 s.", "r²SCAN+rVV10 relaxation (11 atoms, 150 k-points, 2 steps): 11 s on 16 vCPUs (Intel Xeon).", "r²SCAN+rVV10 single point with band energies (11 atoms, 24 k-points, bands at 39 k-points): 4 s on 16 vCPUs (AMD EPYC).", "r²SCAN+rVV10 single point with band energies, 2 runs (11 atoms, 24 k-points): 13 s (bands at 18 k-points) and 13 s (bands at 15 k-points) on 4 vCPUs (Intel Xeon).", "Together these used 13 vCPU-minutes."]}}